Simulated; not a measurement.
{"formula": "C5H4MgN2O5", "space_group": "P2_1", "property": "one free layer's structure and bands, and the energy to peel it off the crystal", "method": {"name": "r²SCAN+rVV10, with HSE06 for the gap that is marked so", "program": "dft", "known_error": "In our tests its exfoliation energies lay within the wide scatter of measurements for three crystals and 35% under the one measurement for a fourth, the gaps of 11 monolayers were on average a fifth narrower than tunnelling spectra give on a substrate (which itself narrows them), and the ionisation energies of three dichalcogenides were within 0.15 eV of the usual values on a substrate, so that with the narrow gaps their affinities came out 0.4 to 0.6 eV too large, while wide-gap BN's ionisation energy was 1.5 eV too small. Those tests were all without HSE06."}, "notes": ["Energies are for each Å² that the layer has in the crystal.", "The layers touch through hydrogen atoms and may be held by hydrogen bonds, which hold none of the crystals in our tests.", "X lies along the layer's a, and Y along its b.", "The layer's values leave out spin–orbit coupling.", "The shortest contact between the crystal's layers is O–H.", "The layer was relaxed with about 14 Å of vacuum between its images, keeping its symmetry, and wasn't tested for distortions or unstable vibrations.", "The space group and the ground state are the bulk crystal's, as are the sizes of the errors in the later notes, though their warnings about the method hold for the layer too.", "The remaining notes are on the crystal's structure and ground state.", "The gap in r²SCAN+rVV10 is typically 20 to 30% too narrow, by our tests."], "caution": "Some of these results are doubtful; see the notes after them.", "values": {"exfoliation_energy_meV_per_Å2": null, "exfoliation_energy_without_relaxing_the_layer_meV_per_Å2": 75.3, "layer_band_gap_eV": null, "layer_spacing_in_the_crystal_Å": 6.14, "shortest_contact_between_layers_Å": 1.7}, "structure": {"free_layer": {"layer_group_in_its_standard_setting": "p2_111", "cell": {"a": 7.586, "b": 6.304, "gamma": 90.0}, "columns": ["element", "x", "y", "height_Å"], "atoms": [["Mg", 0.2232, 0.4846, -1.228], ["Mg", 0.7768, 0.9846, 1.228], ["C", 0.5553, 0.3708, -3.35], ["C", 0.7406, 0.2648, -1.781], ["C", 0.5718, 0.2831, -1.274], ["C", 0.9187, 0.2095, -1.268], ["C", 0.4967, 0.7724, -0.118], ["C", 0.5033, 0.2724, 0.118], ["C", 0.0813, 0.7095, 1.268], ["C", 0.4282, 0.7831, 1.274], ["C", 0.2594, 0.7648, 1.781], ["C", 0.4447, 0.8708, 3.35], ["O", 0.0791, 0.7285, -2.376], ["O", 0.0446, 0.2788, -1.98], ["O", 0.3914, 0.7324, -1.053], ["O", 0.6578, 0.8128, -0.259], ["O", 0.9375, 0.1001, -0.238], ["O", 0.0625, 0.6001, 0.238], ["O", 0.3422, 0.3128, 0.259], ["O", 0.6086, 0.2324, 1.053], ["O", 0.9554, 0.7788, 1.98], ["O", 0.9209, 0.2285, 2.376], ["N", 0.7254, 0.3233, -3.097], ["N", 0.4588, 0.3486, -2.267], ["N", 0.5412, 0.8486, 2.267], ["N", 0.2746, 0.8233, 3.097], ["H", 0.5086, 0.4218, -4.315], ["H", 0.8307, 0.3338, -3.709], ["H", 0.1444, 0.8546, -2.129], ["H", 0.9715, 0.74, -1.859], ["H", 0.0285, 0.24, 1.859], ["H", 0.8556, 0.3546, 2.129], ["H", 0.1693, 0.8338, 3.709], ["H", 0.4914, 0.9218, 4.315]], "relaxed_in": "r²SCAN+rVV10"}, "bulk_crystal": {"cell": {"a": 7.001, "b": 7.41, "c": 7.285, "beta": 118.68}, "sites": [["Mg", "2a", 0.21, 0.0005, 0.3425], ["C", "2a", 0.0596, 0.6748, 0.058], ["C", "2a", 0.1274, 0.2858, 0.6001], ["C", "2a", 0.1581, 0.1817, 0.9588], ["C", "2a", 0.2343, 0.2272, 0.8213], ["C", "2a", 0.5046, 0.1403, 0.1237], ["O", "2a", 0.0423, 0.8784, 0.4714], ["O", "2a", 0.0755, 0.5901, 0.9172], ["O", "2a", 0.2218, 0.2389, 0.4959], ["O", "2a", 0.2211, 0.7524, 0.2102], ["O", "2a", 0.4805, 0.4618, 0.4262], ["N", "2a", 0.3282, 0.1251, 0.1444], ["N", "2a", 0.454, 0.1976, 0.9305], ["H", "2a", 0.3299, 0.6165, 0.7572], ["H", "2a", 0.3782, 0.3796, 0.4396], ["H", "2a", 0.3976, 0.5701, 0.3582], ["H", "2a", 0.4363, 0.7191, 0.1228]], "relaxed_in": "r²SCAN+rVV10", "starting_structure": "a measured one from the Crystallography Open Database"}}, "ground_state": {"method": "r²SCAN+rVV10", "program": "dft", "energy_above_hull_meV_per_atom": 123, "magnetic_order": "none"}, "notes_on_the_results": {"notes": ["The state of the free layer is in doubt, since its cell was still changing at our limit on its steps. So the relaxed layer's figures are unreliable, and none is given as a value. Its structure is given as its runs left it.", "The layer changes its shape when it's freed, with atoms moving by up to 2.9 Å.", "Where the edges lie is less sure than the gap, since other valleys may come close.", "In HSE06, by the DFT code, at the same positions and without spin–orbit coupling, the layer's gap is 4.86 eV, direct or nearly so. The crystal's gap in HSE06 is 4.61 eV."]}, "run_times": {"this_property": ["r²SCAN+rVV10 single point, 11 runs (34 atoms): from 8 s to 15 s (both of those: 60 k-points) on 16 vCPUs (AMD EPYC), summing to 2.1 min.", "r²SCAN+rVV10 relaxation in a fixed cell, 12 runs (34 atoms): from 21 s (60 k-points, 9 steps) to 68 s (12 k-points, cell with vacuum, 21 steps) on 16 vCPUs (AMD EPYC), summing to 7.4 min.", "r²SCAN+rVV10 single point with band energies, 2 runs (34 atoms, 12 k-points, cell with vacuum): 16 s (bands at 12 k-points) and 31 s (bands at 39 k-points) on 16 vCPUs (AMD EPYC).", "HSE06 single point with band energies (34 atoms, 9 k-points, bands at 1 k-point, cell with vacuum): 44 s on 32 vCPUs (AMD EPYC).", "HSE06 single point with band energies (34 atoms, 20 k-points, bands at 3 k-points): 45 s on 16 vCPUs (AMD EPYC).", "Together these used 3.3 vCPU-hours."]}}